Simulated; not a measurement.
{"formula": "Pd2V3TeS6", "space_group": "P-62m", "property": "Bader charges", "method": {"name": "r²SCAN, with Bader's analysis of the density", "program": "our DFT code", "known_error": "In our tests on over 100 crystals, our DFT code's and VASP's mean charges of an element differed by 0.01 e in the median, and by about 0.3 e at most, in perchlorates, where our DFT code's match a calculation with all the electrons."}, "notes": ["A Bader charge is not an oxidation state: in a salt it's usually smaller, and in an alloy it also counts how the atoms share the space.", "Our own script averages the atoms' charges, and gives any maximum of the density on a bond between two like atoms of a non-metal or metalloid to those atoms.", "Electrons between the atoms, as in an electride, count as an atom's unless the density has a maximum there.", "The values leave out spin–orbit coupling."], "structure": {"cell": {"a": 5.454, "c": 7.773}, "sites": [["Pd", "2c", "1/3", "2/3", 0], ["V", "3g", 0.3487, 0, 0.5], ["Te", "1a", 0, 0, 0], ["S", "2e", 0, 0, 0.3303], ["S", "4h", "1/3", "2/3", 0.3061]], "relaxed_in": "r²SCAN", "starting_structure": "a calculated one, made by putting other elements into a structure from the Materials Project or the Crystallography Open Database and relaxing it with the learned potential PET-OMat"}, "values": {"mean_charges_e": {"Pd": 0.16, "V": 1.4, "Te": 0.41, "S": -0.82}, "mean_basin_volumes_Å3": {"Pd": 19.2, "V": 8.9, "Te": 25.4, "S": 18.3}}, "ground_state": {"method": "r²SCAN", "program": "our DFT code", "energy_above_hull_meV_per_atom": 102, "magnetic_order": "none"}, "run_times": {"this_property": ["Our DFT code, r²SCAN single point with Bader charges (12 atoms, 567 k-points): 46 s on 4 vCPUs (Intel Xeon)."]}}